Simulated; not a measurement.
{"formula": "Li4Ca3Cr2N6", "space_group": "C2/m", "property": "relaxed structure and formation energy", "method": {"name": "r²SCAN", "program": "dft", "known_error": "On magnetic metals in our tests, it missed measured formation enthalpies by 0.08 eV per atom and volumes by 2% on average. Its competing phases and elements may have used any of our builds. Put on one zero, their energies agreed within 0.13 meV per atom in nine of ten, but about one magnetic run in fifty ended in another state."}, "notes": ["A learned potential took the relaxation's first steps, and DFT finished it. No distortion of lower symmetry was looked for, except any that an order of spins or orbitals brings, so the crystal may be unstable against one.", "The hull is built from a list of measured and predicted phases of these elements, in the same method. Most of those were relaxed by a learned potential and then loosely by DFT, which in a few left the potential's cell as it was.", "In our tests the cohesive energies of 22 transition metals missed by 0.4 eV per atom on average, and a compound carries its elements' errors in proportion.", "A label such as Ca1 counts that element's sites, in the structure's order.", "The formation energy is relative to bcc Li, fcc Ca, antiferromagnetic bcc Cr and N₂ molecules.", "Our list of phases has no other structure of this formula, so none was compared.", "r²SCAN can give a metal moments that are too large, or that the real one lacks, and can choose the wrong order.", "r²SCAN puts the magnetic metals Cr, Fe and Co too low in energy beside many of their compounds, so this crystal's energy above the hull may be too high."], "caution": "Some of these results are doubtful; see the notes after them.", "values": {"formation_energy_eV_per_atom": -0.933, "energy_above_hull_meV_per_atom": 3, "cohesive_energy_eV_per_atom": 4.15, "band_gap_eV": 0.0, "states_at_fermi_level_per_eV_per_atom": 0.06, "unenhanced_sommerfeld_coefficient_mJ_per_K2_per_mol_of_atoms": 0.15, "density_g_per_cm3": 3.23, "volume_Å3_per_atom": 11.51, "magnetic_order": "antiferromagnetic", "kind_of_order_is_decided_in_this_method": true, "net_moment_μB_per_formula_unit": 0.0, "dimensions_of_bonding": 3, "is_polar": false, "nearest_neighbours_Å": {"Cr–N": 1.79, "Li–N": 1.99, "Ca–N": 2.42}, "neighbours": {"Li": "4 N at 1.99 to 2.22 Å [LiN₄ tetrahedron, uneven bonds, angles 89 to 119°]", "Ca1": "6 N (4 at 2.55 and 2 at 2.70 Å) [CaN₆ octahedron, angles 71 to 109°]", "Ca2": "6 N (2 at 2.42, 2 at 2.56 and 2 at 2.76 Å)", "Cr": "4 N (2 at 1.79, 1 at 1.91 and 1 at 1.95 Å) and 1 Cr at 2.37 Å [CrN₄ tetrahedron, angles 104 to 112°]", "N1": "2 Cr at 1.91 and 1.95 Å (76° apart), 2 Li at 2.22 Å and 3 Ca (2 at 2.56 and 1 at 2.70 Å)", "N2": "1 Cr at 1.79 Å, 3 Li (1 at 1.99, 1 at 2.07 and 1 at 2.14 Å) and 3 Ca (1 at 2.42, 1 at 2.55 and 1 at 2.76 Å)"}, "shortest_distances_of_other_pairs_Å": {"Li–Li": 2.25, "Li–Cr": 2.56, "Li–Ca": 2.8, "Ca–Cr": 3.01, "Ca–Ca": 3.26}, "lowest_mixture_of_other_formulas": [{"formula": "Li6CrN4", "space_group": "P4_2/nmc", "share_of_atoms": 0.489, "formation_energy_eV_per_atom": -0.79, "structure_is_from": "the Materials Project"}, {"formula": "Ca3CrN3", "space_group": "Cmcm", "share_of_atoms": 0.363, "formation_energy_eV_per_atom": -1.089, "structure_is_from": "the Materials Project"}, {"formula": "Ca2CrN3", "space_group": "P-1", "share_of_atoms": 0.133, "formation_energy_eV_per_atom": -1.155}, {"formula": "Cr", "share_of_atoms": 0.015}], "energy_above_that_mixture_meV_per_atom": 3}, "structure": {"cell": {"a": 5.851, "b": 9.787, "c": 6.029, "beta": 90.48}, "sites": [["Li", "8j", 0.1388, 0.3282, 0.8724], ["Ca", "2a", 0, 0, 0], ["Ca", "4h", 0, 0.1768, 0.5], ["Cr", "4i", 0.3878, 0, 0.6631], ["N", "4i", 0.2857, 0, 0.355], ["N", "8j", 0.217, 0.3488, 0.2069]], "relaxed_in": "r²SCAN", "before_relaxation": {"source": "a calculated one from the Open Quantum Materials Database", "space_group": "C2/m", "cell": {"a": 5.844, "b": 9.734, "c": 5.99, "beta": 90.56}, "sites": [["Li", "8j", 0.138, 0.3295, 0.8723], ["Ca", "2a", 0, 0, 0], ["Ca", "4h", 0, 0.1772, 0.5], ["Cr", "4i", 0.3855, 0, 0.661], ["N", "4i", 0.286, 0, 0.357], ["N", "8j", 0.2153, 0.3472, 0.2087]]}}, "notes_on_the_results": {"notes": ["The states at the Fermi level are averaged over about 0.1 eV. Its bands overlap so little that this average may be what gives it most of them, so they and the Sommerfeld coefficient are only rough.", "Through its 4 N, Li shares edges with 2 Li, 3 Ca and 1 Cr, and corners with 3 Li (Li–N–Li 99 to 106°), 6 Ca and 3 Cr. Through its 6 N, Ca1 shares edges with 4 Li, 4 Ca and 2 Cr, and corners with 8 Li, 4 Ca (Ca–N–Ca 166°) and 4 Cr. Through its 6 N, Ca2 shares edges with 4 Li, 5 Ca and 2 Cr, and corners with 8 Li, 2 Ca (Ca–N–Ca 166°) and 4 Cr. Through its 4 N, Cr shares edges with 2 Li, 3 Ca and 1 Cr, and corners with 6 Li and 6 Ca.", "Any gap is under 0.05 eV, as the valence and conduction bands touch or nearly do.", "Its bands, in r²SCAN, touch or overlap only slightly, and that functional can close a real gap."]}, "run_times": {"relaxation_and_ground_state": ["The learned potential PET-OMat, first guess at the structure, which DFT may not use (15 atoms): 8 s on 4 vCPUs (AMD EPYC).", "r²SCAN single point (15 atoms, 60 k-points, spin-polarised): 18 s on 4 vCPUs (Intel Xeon).", "r²SCAN single point, 25 runs: from 5 s (15 atoms, 256 k-points, light settings) to 65 s (30 atoms, 270 k-points, spin-polarised) on 16 vCPUs, summing to 13 min.", "r²SCAN relaxation, 3 runs (spin-polarised): from 21 s (15 atoms, 240 k-points, 7 steps) to 56 s (15 atoms, 240 k-points, 6 steps) on 16 vCPUs (Intel Xeon), summing to 1.8 min.", "r²SCAN single point with band energies, 2 runs (15 atoms, 540 k-points, spin-polarised): 54 s (bands at 30 k-points) and 2.2 min (bands at 376 k-points) on 16 vCPUs (Intel Xeon).", "Together these used 4.8 vCPU-hours."]}}